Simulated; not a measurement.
{"formula": "Ba2Sr6PdAu", "space_group": "Fm-3m", "property": "plasma frequency and Fermi velocity", "method": {"name": "r²SCAN", "program": "The DFT code and BoltzTraP2 26.3.1", "known_error": "In our tests on 28 metals, its plasma frequencies missed the measured ones by 13% in the median and were mostly too high, most of all in the magnets Fe and FeSn, at 1.7 and 2.6 times the measured."}, "notes": ["BoltzTraP2 interpolated the bands from 286 irreducible k-points. The sums over the Fermi surface are at 300 K, without spin–orbit coupling. The plasma frequency is Drude's, unscreened. All electrons are taken to have one mean free path λ, which isn't calculated. Correlations that make electrons heavier are left out."], "values": {"plasma_frequency_eV": 2.29, "rms_fermi_velocity_1e5_m_per_s": 4.0, "resistivity_times_mean_free_path_1e-16_ohm_m2": 42.1}, "structure": {"cell": {"a": 12.409}, "sites": [["Ba", "8c", 0.25, 0.25, 0.25], ["Sr", "24e", 0.2469, 0, 0], ["Pd", "4a", 0, 0, 0], ["Au", "4b", 0.5, 0.5, 0.5]], "relaxed_in": "r²SCAN", "starting_structure": "a calculated one from the Alexandria database"}, "ground_state": {"method": "r²SCAN", "program": "dft", "energy_above_hull_meV_per_atom": 13, "magnetic_order": "none"}, "notes_on_the_results": {"notes": ["On their own k-mesh, these sums have 0.60 states per eV and atom at the Fermi level."]}, "run_times": {"this_property": ["r²SCAN single point with band energies, 2 runs (10 atoms, 5×5×5 k-mesh): 12 s (bands at 16 k-points) and 13 s (bands at 22 k-points) on 4 vCPUs (AMD EPYC).", "r²SCAN single point with band energies, 7 runs (10 atoms, 5×5×5 k-mesh): from 10 s (bands at 56 k-points) to 30 s (bands at 320 k-points) on 16 vCPUs (AMD EPYC), summing to 2.5 min.", "BoltzTraP2, band interpolation and Boltzmann transport, 5 runs (10 atoms, 8 bands): from 2 s (22 irreducible k-points) to 6 s (286 irreducible k-points) on 4 vCPUs (Intel Xeon), summing to 16 s.", "Together these used 43 vCPU-minutes."]}}